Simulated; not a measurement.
{"material": "amorphous SiO₂/largely crystalline HfO₂ with an oxide layer of 75% V and 25% Sc", "family": "dipole layers between amorphous silica and largely crystalline hafnia", "design": {"dopant": "V", "codopant": "Sc", "share": 25}, "added_cations_1e14_per_cm2": {"Sc": 1.81, "V": 5.44}, "method": "Learned potentials made this structure. NEP89 quenched the two films, and PET-MAD relaxed them, and then, with every mass set to 25 u, melted the middle of the stack at 5000 K, held it at 3200 K for 4.5 ps, cooled it to 1400 K in 9 ps and then to 100 K, and relaxed it. r²SCAN at 500 eV (PAW, Γ point, dipole correction) then relaxed it for up to 12 steps, towards 0.12 eV/Å. Atoms tagged 0 stayed where the potentials put them, and those tagged 2 moved as one body. The undoped stacks' and crystalline oxides' values were calculated beforehand in the DFT code, with the same PAW files. A threshold shift is the vacuum step of a blank, which is the same stack with a layer of HfO₂, less this stack's.", "check_against_measurements": "This method missed its check: for six elements, differences between mean shifts were 0.32 V off, where 0.25 was allowed and predicting no change gives 0.44. That supports a large change's direction, and not its size. The other quantities are unchecked. Measured with Sc alone, in other stacks: −0.05 V for a whole film of its oxide, with fixed charge taken out (Adachi et al., ECS Transactions 11(4), 157, 2007). No measured shift was compared for V.", "limits": "There is no silicon channel, gate metal or fixed charge, and the layer was put at the interface by hand. The potentials have no explicit long-range electrostatics. PET-MAD's energies favour large dipoles more than r²SCAN's do, so it probably exaggerates differences between layers. The slab's free faces can set its gap. The melt's height is fixed by an assumed volume for each oxide, which the added thickness mostly repeats.", "note": "This is one small glass. Its step scatters from glass to glass by 0.6 to 1.2 V, depending on the layer, so only the mean of many is a prediction. A state's shares are as the DFT code divides it among the atoms, and another division would give other shares.", "zero_of_the_shifts": "The blank only adds HfO₂ to HfO₂, which should shift nothing, yet its vacuum step lies 0.26 ± 0.05 V from that of the stack with no layer, for an unknown cause. So the zero of these shifts is unsure by about that much, and those from the blank were mostly more negative than the measured ones. This layer's mean shift is negative from the blank and positive from the stack with no layer, so the calculation doesn't show which way it moves a threshold.", "threshold_shift_of_all_cells_V": {"mean": -0.127, "standard_error": 0.072, "cells": 121, "mean_from_the_stack_with_no_layer": 0.141}, "r2SCAN": {"vacuum_step_hafnia_less_silica_eV": -1.651, "slab_gap_eV": 2.013, "highest_filled_state_shares": {"Si": 0.0, "O": 0.93, "Hf": 0.04, "V": 0.01, "Sc": 0.02}, "lowest_empty_state_shares": {"Si": 0.0, "O": 0.25, "Hf": 0.01, "V": 0.73, "Sc": 0.0}, "threshold_shift_V": -0.128, "largest_force_left_eV_per_angstrom": 0.098, "dopants": {"Sc": {"effective_coordination_number": 5.11, "oxygen_bond_angstrom": 2.082, "share_of_its_oxygens_on_Si": 0.27, "share_of_its_oxygens_on_Hf": 0.18}, "V": {"effective_coordination_number": 3.86, "oxygen_bond_angstrom": 1.724, "share_of_its_oxygens_on_Si": 0.1, "share_of_its_oxygens_on_Hf": 0.35}}, "Si_O_Si_bridges": 46, "oxygens_on_one_Si": 4, "O_O_bonds": 0}, "structure_from_the_learned_potentials": {"cell_angstrom": [10.5, 10.5, 30.0], "elements": "Si O O Si O O O O O O O O O O Si O O O O Si O Si O Si O O O Si O O Si O Si Si O O O O O Si O O Si Si Si Si Si O O O O O O Si Si O O O Si Si Si Si O O O O O O Si Si O O O O O Hf O O Hf Hf O O O Hf Hf O Hf O Hf O O Hf O O O O O O O O O O Hf Hf O Hf O Hf Hf Hf O O Hf O O O O O O O O Hf O O O O O O Hf O O Hf O Hf Hf O Hf O Hf Hf Hf O O O V V O O O O O O O V V O O O O O O O O O Sc O O V V Sc", "tags": "01100000110010110111111101010010011001101110101111100110110000110000011012222112121222122211122222122121112111112111221112112121122211112221212211111111111111111111111111", "positions_angstrom": [[5.218, 5.362, 8.146], [1.345, 6.39, 11.841], [8.041, 3.97, 9.352], [4.324, 3.213, 6.257], [1.137, 1.319, 6.073], [6.629, 0.207, 6.276], [0.399, 10.289, 8.227], [4.559, 6.758, 7.587], [1.197, 4.508, 9.923], [3.714, 10.49, 13.522], [2.836, 3.386, 5.615], [2.194, 7.564, 6.803], [0.803, 8.432, 10.232], [7.838, 1.337, 8.393], [1.148, 2.94, 9.463], [9.42, 6.222, 10.24], [4.456, 1.588, 6.386], [8.897, 8.96, 9.736], [5.18, 6.555, 11.982], [2.132, 10.014, 13.251], [5.228, 5.359, 9.723], [4.57, 9.658, 9.551], [4.188, 0.033, 10.869], [6.724, 2.596, 12.141], [0.028, 6.51, 5.655], [2.288, 8.864, 12.141], [10.154, 7.907, 7.808], [0.968, 7.957, 11.791], [5.563, 3.87, 5.381], [4.366, 4.037, 7.68], [1.898, 2.317, 12.311], [4.326, 9.26, 6.435], [7.028, 4.199, 6.083], [8.609, 5.448, 9.001], [10.358, 8.271, 12.912], [3.38, 8.829, 8.799], [7.637, 2.713, 6.291], [5.582, 8.495, 10.079], [5.788, 1.321, 12.501], [1.472, 2.885, 6.352], [3.338, 4.75, 11.478], [7.535, 7.61, 11.561], [5.954, 7.915, 11.563], [0.607, 7.782, 6.485], [1.716, 4.909, 11.417], [0.201, 0.11, 6.606], [8.348, 7.495, 10.186], [5.821, 3.876, 11.726], [1.738, 9.259, 14.642], [1.319, 0.85, 12.774], [5.688, 9.144, 12.56], [1.792, 2.91, 7.943], [9.182, 0.542, 6.294], [4.887, 5.115, 11.272], [8.452, 2.401, 9.533], [9.522, 5.233, 7.704], [7.778, 2.088, 10.994], [2.018, 2.162, 10.649], [10.381, 8.952, 9.04], [7.81, 1.194, 6.791], [5.103, 0.162, 6.827], [3.623, 8.076, 7.374], [10.096, 2.366, 9.48], [7.531, 6.715, 8.983], [5.194, 0.178, 8.435], [0.514, 9.245, 5.771], [6.644, 5.122, 7.378], [0.252, 3.848, 5.879], [9.777, 5.136, 6.117], [4.88, 0.017, 12.347], [1.103, 3.748, 12.42], [8.309, 4.967, 5.395], [0.208, 9.944, 20.936], [5.446, 8.5, 22.794], [5.447, 5.781, 22.61], [1.949, 7.036, 24.191], [1.948, 5.782, 22.61], [9.805, 6.873, 16.199], [8.966, 6.099, 20.399], [5.444, 1.78, 24.183], [5.456, 9.651, 19.081], [3.694, 0.487, 24.548], [3.686, 9.898, 20.962], [7.195, 9.618, 23.08], [0.196, 4.373, 23.097], [1.943, 3.256, 22.801], [3.513, 8.701, 19.095], [7.192, 2.928, 24.617], [8.942, 1.78, 24.186], [8.945, 3.259, 22.805], [0.322, 1.956, 20.604], [3.71, 3.414, 19.352], [5.448, 2.34, 15.204], [7.194, 8.182, 24.614], [1.939, 0.532, 22.596], [8.949, 5.787, 22.616], [8.942, 0.534, 22.597], [1.947, 8.502, 22.793], [4.272, 0.884, 16.569], [0.193, 2.927, 24.619], [5.444, 0.53, 22.596], [5.373, 4.64, 18.997], [3.695, 4.37, 23.09], [2.028, 0.833, 20.507], [0.061, 4.698, 20.591], [5.457, 5.909, 20.561], [3.697, 8.184, 24.612], [1.849, 6.065, 20.425], [7.154, 3.45, 19.12], [0.455, 3.228, 18.898], [7.212, 9.925, 20.978], [3.705, 4.624, 21.011], [5.446, 7.034, 24.192], [5.383, 9.013, 15.177], [3.875, 7.095, 20.314], [3.838, 1.946, 20.742], [7.192, 0.486, 24.553], [3.699, 5.739, 24.565], [1.975, 10.02, 19.022], [8.918, 10.159, 19.025], [1.781, 7.484, 18.984], [3.696, 9.619, 23.076], [7.07, 1.93, 20.557], [3.652, 8.466, 17.192], [7.196, 5.739, 24.57], [7.267, 4.644, 20.898], [8.946, 8.505, 22.802], [0.154, 7.214, 20.819], [8.975, 1.004, 20.5], [5.446, 3.255, 22.798], [0.204, 5.74, 24.573], [1.942, 1.78, 24.184], [5.411, 2.011, 18.638], [5.454, 0.634, 20.493], [7.387, 8.797, 19.199], [6.866, 3.099, 16.968], [0.197, 9.621, 23.078], [0.191, 0.486, 24.553], [8.948, 7.037, 24.198], [0.216, 8.78, 19.239], [7.195, 4.373, 23.095], [2.096, 4.63, 19.025], [3.693, 2.928, 24.614], [0.2, 8.183, 24.612], [6.843, 9.106, 15.953], [0.495, 0.496, 16.332], [2.187, 2.151, 18.859], [7.01, 7.19, 20.395], [8.089, 8.75, 14.921], [3.169, 3.508, 16.069], [3.102, 2.561, 13.441], [8.967, 2.634, 19.141], [0.051, 1.734, 17.345], [9.245, 5.456, 16.897], [6.871, 3.754, 15.081], [8.325, 4.672, 15.651], [0.055, 4.492, 17.244], [9.071, 7.605, 18.973], [0.351, 9.414, 17.059], [6.963, 0.325, 16.675], [8.357, 5.19, 18.521], [7.443, 3.025, 13.55], [6.9, 8.104, 17.316], [5.853, 4.902, 14.772], [3.507, 9.605, 15.741], [2.12, 1.094, 15.596], [9.949, 0.269, 15.071], [3.458, 2.229, 15.187], [5.832, 1.585, 16.868], [10.135, 8.595, 14.893]]}, "structure_after_r2SCAN": {"cell_angstrom": [10.5, 10.5, 30.0], "elements": "Si O O Si O O O O O O O O O O Si O O O O Si O Si O Si O O O Si O O Si O Si Si O O O O O Si O O Si Si Si Si Si O O O O O O Si Si O O O Si Si Si Si O O O O O O Si Si O O O O O Hf O O Hf Hf O O O Hf Hf O Hf O Hf O O Hf O O O O O O O O O O Hf Hf O Hf O Hf Hf Hf O O Hf O O O O O O O O Hf O O O O O O Hf O O Hf O Hf Hf O Hf O Hf Hf Hf O O O V V O O O O O O O V V O O O O O O O O O Sc O O V V Sc", "tags": "01100000110010110111111101010010011001101110101111100110110000110000011012222112121222122211122222122121112111112111221112112121122211112221212211111111111111111111111111", "positions_angstrom": [[5.218, 5.362, 8.146], [1.304, 6.407, 11.856], [8.027, 3.98, 9.336], [4.324, 3.213, 6.257], [1.137, 1.319, 6.073], [6.629, 0.207, 6.276], [0.399, 10.289, 8.227], [4.559, 6.758, 7.587], [1.153, 4.547, 9.887], [3.755, 10.568, 13.418], [2.836, 3.386, 5.615], [2.194, 7.564, 6.803], [0.864, 8.418, 10.173], [7.838, 1.337, 8.393], [1.126, 2.979, 9.426], [9.414, 6.205, 10.245], [4.456, 1.588, 6.386], [8.924, 8.953, 9.776], [5.172, 6.518, 11.961], [2.205, 10.055, 13.113], [5.269, 5.345, 9.718], [4.584, 9.652, 9.54], [4.279, 0.076, 10.844], [6.758, 2.612, 12.115], [0.028, 6.51, 5.655], [2.397, 8.846, 12.07], [10.154, 7.907, 7.808], [1.035, 7.994, 11.734], [5.563, 3.87, 5.381], [4.366, 4.037, 7.68], [1.937, 2.349, 12.194], [4.326, 9.26, 6.435], [7.028, 4.199, 6.083], [8.602, 5.454, 8.99], [10.436, 8.466, 12.805], [3.38, 8.829, 8.799], [7.637, 2.713, 6.291], [5.578, 8.467, 10.055], [5.929, 1.286, 12.566], [1.472, 2.885, 6.352], [3.299, 4.786, 11.406], [7.525, 7.572, 11.55], [5.944, 7.874, 11.534], [0.607, 7.782, 6.485], [1.68, 4.939, 11.379], [0.201, 0.11, 6.606], [8.357, 7.484, 10.189], [5.736, 3.8, 11.696], [1.805, 9.422, 14.551], [1.384, 0.874, 12.633], [5.68, 9.103, 12.528], [1.792, 2.91, 7.943], [9.182, 0.542, 6.294], [4.865, 5.087, 11.246], [8.45, 2.415, 9.507], [9.522, 5.233, 7.704], [7.789, 2.095, 10.964], [2.056, 2.208, 10.551], [10.381, 8.952, 9.04], [7.81, 1.194, 6.791], [5.103, 0.162, 6.827], [3.623, 8.076, 7.374], [10.091, 2.385, 9.456], [7.551, 6.742, 8.958], [5.194, 0.178, 8.435], [0.514, 9.245, 5.771], [6.644, 5.122, 7.378], [0.252, 3.848, 5.879], [9.777, 5.136, 6.117], [4.974, 0.027, 12.316], [1.09, 3.744, 12.358], [8.309, 4.967, 5.395], [0.389, 10.47, 20.694], [5.619, 9.035, 22.546], [5.62, 6.316, 22.362], [2.123, 7.57, 23.944], [2.122, 6.317, 22.362], [9.83, 7.315, 16.0], [9.134, 6.608, 20.164], [5.617, 2.315, 23.935], [5.619, 10.166, 18.848], [3.868, 1.022, 24.3], [3.851, 10.417, 20.72], [7.368, 10.153, 22.832], [0.37, 4.908, 22.85], [2.117, 3.79, 22.553], [3.685, 9.188, 18.885], [7.366, 3.462, 24.369], [9.116, 2.315, 23.938], [9.119, 3.793, 22.557], [0.499, 2.469, 20.338], [3.872, 3.925, 19.13], [5.49, 2.804, 15.061], [7.368, 8.717, 24.366], [2.113, 1.066, 22.349], [9.123, 6.321, 22.368], [9.116, 1.068, 22.349], [2.121, 9.037, 22.546], [4.4, 1.266, 16.372], [0.367, 3.462, 24.371], [5.618, 1.064, 22.348], [5.538, 5.134, 18.756], [3.869, 4.905, 22.842], [2.198, 1.338, 20.246], [0.22, 5.213, 20.315], [5.629, 6.415, 20.314], [3.871, 8.718, 24.364], [2.013, 6.564, 20.183], [7.316, 3.949, 18.871], [0.636, 3.717, 18.625], [7.381, 10.452, 20.734], [3.871, 5.142, 20.768], [5.62, 7.569, 23.945], [5.52, 9.525, 15.03], [4.045, 7.597, 20.096], [4.002, 2.46, 20.516], [7.366, 1.02, 24.305], [3.872, 6.273, 24.317], [2.154, 10.518, 18.752], [9.081, 10.675, 18.794], [1.945, 7.983, 18.771], [3.87, 10.153, 22.828], [7.226, 2.45, 20.302], [3.884, 8.793, 17.026], [7.37, 6.274, 24.322], [7.442, 5.161, 20.643], [9.12, 9.04, 22.554], [0.321, 7.715, 20.608], [9.142, 1.527, 20.249], [5.62, 3.789, 22.55], [0.377, 6.274, 24.325], [2.116, 2.315, 23.936], [5.54, 2.496, 18.412], [5.616, 1.143, 20.258], [7.552, 9.309, 18.966], [6.98, 3.56, 16.736], [0.371, 10.155, 22.83], [0.364, 1.02, 24.305], [9.122, 7.572, 23.95], [0.379, 9.271, 19.024], [7.369, 4.907, 22.847], [2.274, 5.135, 18.776], [3.867, 3.463, 24.366], [0.374, 8.718, 24.364], [6.995, 9.617, 15.744], [0.602, 0.9, 16.159], [2.376, 2.648, 18.608], [7.16, 7.702, 20.147], [8.191, 9.271, 14.653], [3.082, 3.829, 15.743], [3.197, 2.624, 13.241], [9.134, 3.155, 18.896], [0.216, 2.209, 17.12], [9.362, 5.845, 16.636], [7.028, 4.125, 14.859], [8.523, 4.998, 15.369], [0.241, 4.987, 16.993], [9.231, 8.111, 18.772], [0.426, 9.824, 16.891], [7.114, 0.819, 16.491], [8.489, 5.687, 18.23], [7.546, 3.182, 13.436], [7.102, 8.603, 17.094], [6.072, 5.298, 14.451], [3.583, 9.933, 15.595], [2.257, 1.304, 15.454], [10.098, 0.678, 14.871], [3.551, 2.52, 15.002], [5.934, 2.033, 16.69], [10.211, 8.962, 14.742]]}, "run_times": ["melt and quench of 2 cells with the learned potential PET-MAD, 64 runs (170 atoms): 3,135 to 6,532 s each on 4 vCPUs (AMD EPYC).", "r²SCAN relaxation, 127 runs (170 atoms): 95 to 1,466 s each on 16 vCPUs (AMD EPYC, Intel Xeon).", "HSE06 single point, 4 runs (170 atoms): 606 to 835 s each on 16 vCPUs (AMD EPYC)."]}